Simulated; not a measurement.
{"formula": "Hg3(SO4)2(OH)2·H2O", "space_group": "C2/c", "property": "Bader charges", "method": {"name": "r²SCAN+rVV10, with Bader's analysis of the density", "program": "our DFT code", "known_error": "In our tests on over 100 crystals, our DFT code's and VASP's mean charges of an element differed by 0.01 e in the median, and by about 0.3 e at most, in perchlorates, where our DFT code's match a calculation with all the electrons."}, "notes": ["Sites are numbered by element in the order of the structure's list, and are given only where an element's atoms differ by 0.05 e or more.", "A Bader charge is not an oxidation state: in a salt it's usually smaller, and in an alloy it also counts how the atoms share the space.", "Our own script averages the atoms' charges, and gives any maximum of the density on a bond between two like atoms of a non-metal or metalloid to those atoms.", "The values leave out spin–orbit coupling.", "The remaining notes are on the crystal's structure and ground state.", "The gap in r²SCAN+rVV10 is typically 20 to 30% too narrow, by our tests."], "values": {"mean_charges_e": {"Hg": 1.21, "H": 0.64, "S": 4.03, "O": -1.3}, "charges_of_unlike_sites_e": {"O1": -1.22, "O2": -1.4, "O3": -1.39, "O4": -1.37, "O5": -1.28, "O6": -1.07}, "mean_basin_volumes_Å3": {"Hg": 18.8, "H": 1.6, "S": 3.5, "O": 13.9}}, "structure": {"cell": {"a": 7.032, "b": 8.95, "c": 14.352, "beta": 98.94}, "sites": [["Hg", "4c", 0.25, 0.25, 0], ["Hg", "8f", 0.2525, 0.0654, 0.3509], ["H", "8f", 0.0929, 0.263, 0.7885], ["H", "8f", 0.0928, 0.3088, 0.1507], ["S", "8f", 0.221, 0.0893, 0.6045], ["O", "4e", 0, 0.6708, 0.25], ["O", "8f", 0.0863, 0.1617, 0.5297], ["O", "8f", 0.1217, 0.0033, 0.6696], ["O", "8f", 0.1382, 0.4972, 0.9363], ["O", "8f", 0.1577, 0.2887, 0.3384], ["O", "8f", 0.2226, 0.3341, 0.1383]], "relaxed_in": "r²SCAN+rVV10", "starting_structure": "a measured one from the Crystallography Open Database"}, "ground_state": {"method": "r²SCAN+rVV10", "program": "our DFT code", "energy_above_hull_meV_per_atom": 0, "magnetic_order": "none"}, "run_times": {"this_property": ["Our DFT code, r²SCAN+rVV10 single point with Bader charges (40 atoms, 96 k-points): 31 s on 16 vCPUs (AMD EPYC)."]}}